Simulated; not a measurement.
{"formula": "Ca3Pd4Sn2P2", "space_group": "P-3m1", "property": "plasma frequency and Fermi velocity", "method": {"name": "r²SCAN", "program": "The DFT code and BoltzTraP2 26.3.1", "known_error": "In our tests on 28 metals, its plasma frequencies missed the measured ones by 13% in the median and were mostly too high, most of all in the magnets Fe and FeSn, at 1.7 and 2.6 times the measured."}, "notes": ["BoltzTraP2 interpolated the bands from 680 irreducible k-points. The sums over the Fermi surface are at 300 K, without spin–orbit coupling. The plasma frequency is Drude's, unscreened. All electrons are taken to have one mean free path λ, which isn't calculated. Correlations that make electrons heavier are left out."], "values": {"plasma_frequency_eV": 3.86, "rms_fermi_velocity_1e5_m_per_s": 7.15, "resistivity_times_mean_free_path_1e-16_ohm_m2": 24.0, "lowest_plasma_frequency_eV": 0.89, "highest_plasma_frequency_eV": 4.68, "resistivity_times_mean_free_path_along_best_axis_1e-16_ohm_m2": 16.3, "resistivity_times_mean_free_path_along_worst_axis_1e-16_ohm_m2": 410}, "structure": {"cell": {"a": 4.379, "c": 13.484}, "sites": [["Ca", "1a", 0, 0, 0], ["Ca", "2c", 0, 0, 0.2603], ["Pd", "2d", "1/3", "2/3", 0.1363], ["Pd", "2d", "1/3", "2/3", 0.6376], ["Sn", "2d", "1/3", "2/3", 0.4361], ["P", "2d", "1/3", "2/3", 0.8459]], "relaxed_in": "r²SCAN", "starting_structure": "a calculated one from the Alexandria database"}, "ground_state": {"method": "r²SCAN", "program": "dft", "energy_above_hull_meV_per_atom": 88, "magnetic_order": "none"}, "notes_on_the_results": {"notes": ["The plasma frequency is 4.68 eV in the ab plane and 0.89 along c, with a root mean square of 3.86. On their own k-mesh, these sums have 0.23 states per eV and atom at the Fermi level.", "The resistivity times λ is 16.3 × 10⁻¹⁶ Ω m² in the ab plane and 410 along c, with a harmonic mean of 24.0."]}, "run_times": {"this_property": ["r²SCAN single point with band energies (11 atoms, 225 k-points, bands at 54 k-points): 30 s on 4 vCPUs (Intel Xeon).", "r²SCAN single point with band energies, 6 runs (11 atoms, 225 k-points): from 9 s (bands at 100 k-points) to 41 s (bands at 320 k-points) on 16 vCPUs, summing to 2.6 min.", "BoltzTraP2, band interpolation and Boltzmann transport, 4 runs (11 atoms, 8 bands): from 7 s (100 irreducible k-points) to 10 s (680 irreducible k-points) on 4 vCPUs (AMD EPYC), summing to 33 s.", "Together these used 46 vCPU-minutes."]}}